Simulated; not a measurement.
{"formula": "WCo5", "space_group": "P-62m", "property": "orbital make-up of the electronic states", "method": {"name": "r²SCAN, with Löwdin's projections of the states", "program": "our DFT code", "known_error": "In our tests on 61 crystals, our DFT code and VASP agreed within 0.05 eV on a centre and 1 point on a share nine times in ten, but another choice of orbitals often changes a share by 10 to 60% of itself, and typically moves a centre by 0.1 eV, or by 0.3 for an early metal's d and 0.7 for a metal's p."}, "notes": ["Our DFT code projects the states on free atoms' orbitals, made orthogonal by Löwdin's method, and our own script averages over energy, so counts and shares are approximate.", "A shell's centre is the mean energy of the middle 80% of its filled states, over all its element's atoms, and its marks are the means around their 10% and 90% points. Its count includes its share of the bonds, so a formally empty shell has one too.", "Energies are from the Fermi level, and states are counted down to −12 eV, or −17 for W 5d. A shell may have gaps between its marks, so its centre is a mean and needn't be a level. Weight in a distant band can pull a mark far out, and the centre too.", "Densities of states are of both spins, and are converged to about 5%, except beside narrow peaks and in dips. Those at the Fermi level are averaged over about 0.1 eV, so beside a steep edge they take in its tail.", "The rest of the states lies in shells that aren't named, such as most elements' outer s, or in no orbital, as between the atoms. Most metals' empty p shells aren't projected on, so their neighbours' counts and shares take in part of that weight.", "These states are calculated without spin–orbit coupling, which would split W 5d.", "The remaining notes are on the crystal's structure and ground state.", "r²SCAN puts the magnetic metals Cr, Fe and Co too low in energy beside many of their compounds, so one that has been made can seem unstable, most of all where that element is among its competing phases.", "r²SCAN can give a metal moments that are too large, or that the real one lacks, and can choose the wrong order."], "structure": {"cell": {"a": 4.378, "c": 4.094}, "sites": [["W", "1a", 0, 0, 0], ["Co", "2c", "1/3", "2/3", 0], ["Co", "3g", 0.3497, 0, 0.5]], "relaxed_in": "r²SCAN", "starting_structure": "a calculated one from the Alexandria database"}, "values": {"filled_shells": {"W 5d": {"electrons_per_atom": 5.1, "centre_eV": -3.39, "lower_mark_eV": -5.4, "upper_mark_eV": -0.7}, "Co 3d": {"electrons_per_atom": 7.8, "centre_eV": -2.45, "lower_mark_eV": -4.6, "upper_mark_eV": -0.7}}, "states_at_the_fermi_level_per_eV_per_atom": 0.97, "mean_states_per_eV_per_atom_in_ranges_from_the_fermi_level": {"−1.5 to 0 eV": 1.47, "−0.3 to 0 eV": 0.96, "0 to 0.3 eV": 0.92, "0 to 1.5 eV": 0.91}, "shares_at_the_fermi_level_percent": {"Co 3d": 78, "W 5d": 12, "the rest": 10}, "states_at_the_fermi_level_per_eV_per_atom_of_its_element": {"W 5d": 0.68, "Co 3d": 0.91}}, "ground_state": {"method": "r²SCAN", "program": "our DFT code", "energy_above_hull_meV_per_atom": 169, "magnetic_order": "ferromagnetic"}, "notes_on_the_results": {"notes": ["Within 1.5 eV of the Fermi level the density of states, per eV and atom and averaged over about 0.1 eV, is highest (2.12) at the lower end of that range. Within 1.5 eV of the Fermi level it is lowest (0.66) at +0.50 eV."]}, "run_times": {"this_property": ["Our DFT code, r²SCAN single point with density of states (6 atoms, 9×9×9 k-mesh, 4,624-point k-mesh for the density of states, spin-polarised): 33 s on 16 vCPUs (Intel Xeon)."]}}